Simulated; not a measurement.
{"formula": "K2U2ZrSe6", "space_group": "C2/m", "property": "Bader charges", "method": {"name": "r²SCAN+rVV10, with Bader's analysis of the density", "program": "our DFT code", "known_error": "In our tests on over 100 crystals, our DFT code's and VASP's mean charges of an element differed by 0.01 e in the median, and by about 0.3 e at most, in perchlorates, where our DFT code's match a calculation with all the electrons."}, "notes": ["A Bader charge is not an oxidation state: in a salt it's usually smaller, and in an alloy it also counts how the atoms share the space.", "Our own script averages the atoms' charges, and gives any maximum of the density on a bond between two like atoms of a non-metal or metalloid to those atoms.", "Electrons between the atoms, as in an electride, count as an atom's unless the density has a maximum there.", "The values leave out spin–orbit coupling.", "The remaining notes are on the crystal's structure and ground state.", "A partly filled 5f shell has several states in r²SCAN, and a calculation can end in one that is up to 0.1 eV per atom above the lowest, with another gap and another ranking of the magnetic orders.", "The ground state's moments on uranium are the spins alone, without the orbital moments that spin–orbit coupling brings. The real moments on uranium, and their order, may be quite different, or they may vanish.", "r²SCAN puts the filled 5f levels of uranium too high and the empty ones too low, which can close a gap, and then makes its magnetic order unreliable.", "r²SCAN+rVV10 can give a metal moments that are too large, or that the real one lacks, and can choose the wrong order."], "caution": "The crystal's structure or ground state is in some doubt; see the notes after the results.", "values": {"mean_charges_e": {"K": 0.81, "U": 1.85, "Zr": 1.96, "Se": -1.22}, "mean_basin_volumes_Å3": {"K": 22.0, "U": 22.0, "Zr": 14.3, "Se": 37.9}}, "structure": {"cell": {"a": 7.144, "b": 12.231, "c": 8.086, "beta": 107.42}, "sites": [["K", "4g", 0, 0.1709, 0], ["U", "4h", 0, 0.3335, 0.5], ["Zr", "2c", 0, 0, 0.5], ["Se", "4i", 0.2434, 0, 0.2946], ["Se", "8j", 0.229, 0.1571, 0.7064]], "relaxed_in": "r²SCAN+rVV10", "starting_structure": "a calculated one from the Alexandria database"}, "ground_state": {"method": "r²SCAN+rVV10", "program": "our DFT code", "energy_above_hull_meV_per_atom": 18, "magnetic_order": "ferromagnetic", "kind_of_order_is_decided_in_this_method": false}, "notes_on_the_results": {"notes": ["The basins leave out 2% of the cell, where the density is under 0.001 electrons per bohr³.", "The remaining notes are on the crystal's structure and ground state.", "The magnetic order is undecided, since an order that lay near or below parallel spins in rougher runs has no final run on this structure.", "The ground state's bands, in r²SCAN+rVV10, touch or overlap only slightly, and that functional can close a real gap.", "Spin–orbit coupling takes the ground state's density of states at the Fermi level from 0.10 to 0.13 per eV per atom."]}, "run_times": {"this_property": ["Our DFT code, r²SCAN+rVV10 single point with Bader charges (22 atoms, 144 k-points, spin-polarised): 17 min on 16 vCPUs (Intel Xeon)."]}}